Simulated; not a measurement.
{"film": "Cu", "face": "Cu(111)", "precursor": "[CuI]3", "co_reactants": ["B2H6"], "about": "A calculated cycle of thermal atomic layer deposition (ALD), in growth on one face of the film itself, so it says nothing of nucleation on another material. Its values are calculated, and use a measurement only where they say so. The precursor and the process may never have been tried, and volatility wasn't calculated. * marks an adsorbed species, (g) a gas and (s) a solid. Formulas show which atoms are joined, and no multiple bonds.", "caveat": "In rev-vdW-DF2's tests of this slab with Cl, CO and an adatom, a finer k-mesh than the energies' moved an energy of adsorption by up to 0.02 eV (1.4%), a wider cell (where the site was the same) by 0.03 eV (2.2%), and more held layers by 0.04 eV (3.0%), where the percentages are of those energies' mean size.", "series": ["Thermal ALD on Cu(111) with B2H6, in which the metal's precursor changes", "Thermal ALD on Cu(111) from [CuI]3, in which the co-reactant changes", "Thermal ALD from [CuI]3 and B2H6, in which the film or its face changes"], "conditions": "[CuI]3 at 10 Pa for 2 s, then B2H6 at 100 Pa for 10 s, each followed by 5 s in vacuum. Single CuI units are in equilibrium with larger molecules, which are taken to land as such units with no barrier. Single BH3 units are in equilibrium with larger molecules, which are taken to land as such units with no barrier.", "method": {"slab": "The slab was cut from the crystal at rev-vdW-DF2's lattice (a = 3.608 Å), and is 6.2 Å thick, with its lowest 50% of atoms held.", "dft": "Plane-wave PAW DFT in our DFT code. Each adsorbed fragment and each step was calculated alone on a slab about 11 to 14 Å wide. Learned potentials proposed poses and paths, and rev-vdW-DF2 gave the structures and the adsorbates' harmonic vibrations. r²SCAN+rVV10, optB88-vdW and RPBE are single points on those. optB88-vdW is close kin to rev-vdW-DF2, so their agreement shows little. RPBE has no dispersion, and can leave a molecule unbound on those structures, which acts as a false barrier to its landing, so its kinetics means little for bulky precursors.", "network": "The steps were listed by rule: the loss of each ligand, the scissions of small fragments, chosen transfers of H and of ligands, and the ways to volatile products. A step outside that list may be faster. A metal complex or silane that any of our cycles doses is taken only in the pose in which it lands, even where a step makes it on the face. Some have a form that is lower by 0.2 to about 2 eV, so such a step can be far too slow.", "rates": "Harmonic transition-state theory, on the adsorbates' own modes less a saddle's lowest, with those under 50 cm⁻¹ raised to that, and ideal gases with their full entropy. There's no tunnelling, and equivalent paths count once. Diffusion and a molecule's landing in its adsorbed state are assumed to have no barrier. An atom joins or leaves a solid, with no barrier, as a bare adatom. On a flat face a lone one usually lies well above the solid, so the last ligand may leave more easily at a real step or island. A metal atom can also do so with one of the face's O, as at a kink, and in a further run with one halogen. Either can give etching, which may or may not be real. Where DFT's layers of a compound film's own elements, or of Al or Zn, gather into islands, atoms also pass straight between those and the solids, which can speed etching as well as growth, though a step's values are a lone adatom's. Other atoms first have to leave theirs.", "simulation": "Our own mean-field rate equations, with 15 sites a nm² and nothing fitted to measurements, ran from the clean face for up to 100 cycles. Residues can go on building up for thousands, so even a growth that isn't marked as still changing may later fall, or stop. By-products never return, one with a metal, Si or B but no C or H leaves no faster than its vapour pressure in that functional allows (where it isn't also a reactant, and the calculated solids and 100 Pa of O2 can make it up; RPBE's is often many powers of ten above the others', and can give false etching), and the face keeps its structure. In a cycle, residues stay on top and block the face, and a solid that their chemical potentials favour is only noted. The precursor was also run by itself, on the steps that all its cycles on this face share, and once more with its metal's carbides, nitrides, oxides and phosphides free to grow and one atomic layer of the film within reach. Any carbon of its own can also become graphite, with no barrier, in a third such run, and in no other. In those three its own O, and its N except on a nitride, are crowded as its other fragments are. No other solid has a surface of its own, so the model can miss the growth of an oxide that ends a real window. The cycles ended sooner only where they repeated exactly, or were very slow to integrate. Any others are marked as still changing if their deposit varied by over 5% plus 0.005 atoms a nm² in the last 30, unless they swing. A swing's mean can depend on the time steps. Si or B that nothing takes up stays adsorbed, so its dose limits itself by assumption. Bare foreign adatoms that are under 1e-20 a site name no solid, unless the face also holds islands of them, or bare carbon chains.", "crowding": "A fragment's binding weakens as in DFT's layers of it, or of one with the same two or more atoms other than H, and steeply beyond the densest, which a small cell can make too sharp for a large ligand. Any other, and NH3, is raised by the layer's spreading pressure times its van der Waals footprint, and if it's volatile by at most its binding. Any attraction in DFT's layers is left out, unless single atoms gather into islands. A gas with a calculated vapour pressure counts as volatile above 1e-4 Pa, a sharp switch that can itself start or stop the growth. Only this cycle's own layers lend their curves, so another cycle on this face may crowd the same fragment differently. A molecule that may lie on top of the layer takes almost no room, so one that evaporates slowly can pile up past a layer. A metal complex's saddle is raised as its reactants are, and any other by the mean of its two sides. There are no hydrogen bonds between unlike species, so NH3 and H2O are hindered too much. In 5678 of our rev-vdW-DF2 calculations of a fragment or a saddle in a layer of another, made after this rule was chosen, the mean rise was 0.52 eV, and 0.80 eV by this rule, whose mean error was 0.50 eV (77% of the rises' mean size). 40% of those layers were of O, CO, Cl or F, and 75% on pure metals. A full layer can jam, since a step's products need their whole size in it, which can give a false lack of growth. Growth can be very sensitive to those sizes: making one residue 7% smaller cut one cycle's a hundredfold, and giving fragments that differ only in H their own sizes, in place of one, moved some onsets by over 200 K, in several functionals alike. The model also assumes that H crowds only H, that bare metal atoms crowd only each other, that a co-reactant's own O, N, halogen, Si, B, Al or Zn species crowd only each other (but for O beside a halide or oxide precursor), and that all the rest crowd each other. In DFT's layers those groups do crowd each other. The assumption stands in for a real layer's defects and for reactions on top of it, so the groups' amounts can add up to more than a real face holds. One further run has a single group. B with one or two H or halogens and no layer of its own is assumed to be crowded as B is, since by its footprint a full layer of B could never leave."}, "checks_against_measurements": ["This model missed our pass mark against published processes (70% of each outcome right, and temperatures within 50 K, better than guessing their median and 75% in order). So did an earlier version, whose cases guided its changes. It ran at its own doses, on flat faces, and is fitted to no case, but wasn't built blind to any. Growth counted, self-limited or not, at any temperature that the paper tried, unless one foreign solid stayed favoured. The figures are rev-vdW-DF2's. Its new cases are too few for a pass. Of 6 processes that grew the metal, it grew it in 3, but all of those are just old cases with one more dose. In 6 that grew an oxide or a nitride, it grew no metal, but nothing else either. For 7 precursors, its temperatures of decomposition were a mean 219 K from the published ones (42% of the absolute temperature; +162 K with its sign), or 120 K (23%; +40 K) if their carbon can become graphite, against 85 K for guessing their median. Many of the published ones are only upper bounds, and one is disputed. On the old cases, which are no test of the changes, it grew the metal in 19 of the 24 that did (RPBE in 4, and rev-vdW-DF2 in 2 if every adsorbate crowds every other), and wrongly in 3 of the 11 that didn't. It was off by 78 K (16%; +58 K) in 18 lowest reported temperatures of growth, against 47 K for guessing, and by 267 K (50%; +255 K) in 8 of decomposition, or 126 K (24%; +37 K) with graphite, against 86 K. Temperatures outside 50 to 650 °C count as those ends, and without graphite 9 of the 15 precursors didn't decompose below 650 °C. Most of the processes that grew the metal burn the ligands of Ru, Rh or Ir, and none confirms the model's growth from a chloride, or of a silicide or an aluminide.", "The model also missed our pass mark on published processes for Co, Cu, Ni, Pt, W and four nitrides, with no silicide or aluminide among them. They were listed beforehand, but the model was then changed after runs on closely related cycles, and a few weren't calculated. In rev-vdW-DF2 it grew the metal in 13 of 15 that did (7 if every adsorbate crowds every other, and 4 in RPBE), though two of those were only a Cu precursor's own decomposition. The count stayed at 13 until more of nitrogen's steps were added, which made it 14, but that came after these results had been seen, so the gain is no test. It grew the metal in just 2 of 12 more that had been set aside as poorer tests. It grew a conducting nitride in 2 of 10 that did, and only from 450 °C. Of 28 that gave an oxide, another nitride or nothing, it wrongly grew the conductor in 11 (4 with that crowding), and nothing in 14. With O₂ or O₃ as the only co-reactant, all 12 processes of Co, Cu, Ni and W really gave oxides, but it gave the metal in 7. It was off by a mean 122 K (23% of the absolute temperature; +89 K with its sign) in 11 lowest reported temperatures of growth, most of all on the nitrides, against 79 K for guessing their median. In 11 temperatures of decomposition, many only bounds and none on Cu or Ni, it was off by 264 K (51%; +264 K), or 135 K (26%; +84 K) with graphite, against 66 K. Those figures count as 650 °C the 2 that didn't grow below that, and the 7 that didn't decompose (1 with graphite).", "Against the tabulated enthalpies of 26 whole reactions of 12 precursors (halides, carbonyls and RuO₄), for each molecule of precursor, the mean absolute error was 1.57 eV (47% of the mean size) in rev-vdW-DF2, 1.59 (47%) in r²SCAN+rVV10, 1.94 (57%) in optB88-vdW and 1.76 (52%) in RPBE. Every one was too far uphill in every method, so the methods' spread doesn't show this error. VASP repeated three of them in all but RPBE, and was a further 0.05 to 0.36 eV uphill (2% to 13% of the error). In rev-vdW-DF2, 93 differences between them of over 0.3 eV (5.1 on average) were 15% off, and 95% had the right sign. So rev-vdW-DF2 missed our pass mark (0.5 eV and 15%). For 3 that burn two precursors' ligands, the mean absolute error was 5.53 eV (8.9% of the mean size) in rev-vdW-DF2, 4.46 (7.1%) in r²SCAN+rVV10, 5.67 (9.1%) in optB88-vdW and 4.88 (7.8%) in RPBE. So rev-vdW-DF2 missed our pass mark (the same).", "Against 15 barriers of small molecules on Ru, Rh, Ir and NiAl, derived from measurements (three are those of functionals that match molecular beams, one of them RPBE), the mean absolute error was 0.41 eV (46% of the mean size) in rev-vdW-DF2, 0.50 (55%) in r²SCAN+rVV10, 0.35 (39%) in optB88-vdW and 0.16 (18%) in RPBE. On average rev-vdW-DF2 put the 7 from the gas 0.56 eV (77%) too low, the 5 splittings on the surface 0.29 eV (31%) too low and the 3 recombinations 0.28 eV (22%) too high. In rev-vdW-DF2, 29 differences between them of over 0.2 eV (0.87 on average) were 58% off, and 86% had the right sign. So rev-vdW-DF2 missed our pass mark (0.2 eV and 25%, with differences under 50% off and 85% right in sign). RPBE met it. Trends between faces are barely tested. No measured case had a halogen, a precursor or a large ligand, or was on Mo or a silicide.", "Against 9 binding energies of H, O and small molecules on Ru, Rh and Ir, derived from measurements, the mean absolute error was 0.33 eV (29% of the mean size) in rev-vdW-DF2, 0.49 (43%) in r²SCAN+rVV10, 0.33 (29%) in optB88-vdW and 0.29 (25%) in RPBE. In rev-vdW-DF2, all of them were too strong. RPBE's error is mostly that of NH₃ and two alkanes, which it binds too weakly or not at all. In rev-vdW-DF2, 7 differences between them of over 0.2 eV (0.61 on average) were 25% off, and 100% had the right sign. So rev-vdW-DF2 missed our pass mark (0.2 eV and 25%, with differences under 50% off and 85% right in sign). Trends between faces are barely tested. No measured case had a halogen, a precursor or a large ligand, or was on Mo or a compound."], "this_network": {"fragments": 17, "steps": {"with a saddle": 8, "with no saddle on their lowest proposed path": 4, "with an estimated top": 3, "dropped, since a fragment of theirs falls apart by itself": 4, "left out for want of a value": 2}, "layers": 4, "left_out": ["BH3* + I* → BH2* + HI*", "BI* + H* → HI* + B*"]}, "how_steps_are_given": "Each functional's list is the reaction energy and the barrier (electronic, in eV), and log10 of the rate constant per second at 200, 300 and 400 °C. All are for the bare face, and count from reactants that lie apart, so crowding changes them. A rate is the constant times each reactant's coverage, and a landing's is for one site at its dose's pressure. The bonds and the prefactor are rev-vdW-DF2's, and the prefactor goes with the electronic barrier at 300 °C. The lists of fastest steps rank only scissions, chosen transfers and desorption, and not additions or most other reverse steps, which may be faster.", "cycle": {"simulation": "rev-vdW-DF2's at 225 °C", "outcome": "self-limited growth, with solid B favoured", "its last cycle's balance for each Cu atom, to two figures, without traces but with side reactions, which an endless supply of gas can make huge": "0.33 [CuI]3(g) + BH3(g) → Cu(s) + BH2I(g) + 0.5 H2(g)", "route": "One closed route along that cycle's net flows, for one unit of Cu. Others run beside it, so its net reaction needn't be the balance.", "net": {"reaction": "1/3 [CuI]3(g) + BH3(g) → Cu(s) + BH2I(g) + 1/2 H2(g)", "electronic energy, and free energy at 200, 300 and 400 °C with each gas at 1 bar, in eV": {"rev-vdW-DF2": [-0.6, -0.66, -0.67, -0.68], "r²SCAN+rVV10": [-0.68, -0.74, -0.75, -0.76], "optB88-vdW": [-0.53, -0.59, -0.6, -0.61], "RPBE": [-0.3, -0.36, -0.37, -0.38]}, "agreement": "The functionals agree on the sign at 300 °C, where they differ by up to 0.38 eV, or 64% of its mean size.", "by_other_methods": {"about": "Enthalpy at 298 K, partly from measurement. The gases and the solid's free atoms are in each method, in Gaussians, with rev-vdW-DF2's vibrations. The atoms condense by their elements' measured enthalpies of sublimation (CRC Handbook, 2000), and a compound forms from its elements in rev-vdW-DF2. It has no spin–orbit coupling, whose lowering of a heavy atom would put deposition further downhill. No rate or simulation uses it. Against the tabulated enthalpies of 12 reductions of gaseous halides and oxides by H₂, the mean absolute error was 0.46 eV (20% of the mean size) in ωB97M-V, 0.55 (23%) in ωB97M(2) and 0.35 (15%) in CCSD(T). So ωB97M-V missed our pass mark (0.5 eV and 15%). On the 26 reactions by which the slabs' methods were checked, the mean absolute error was 0.72 eV (21% of the mean size) in ωB97M-V, 0.85 (25%) in ωB97M(2) and 0.32 (9.4%) in CCSD(T). On the 3 that burn ligands, the mean absolute error was 1.68 eV (2.7% of the mean size) in ωB97M-V, 1.68 (2.7%) in ωB97M(2) and 0.32 (2.1%) in CCSD(T) (on the 1 that gave a value). No scored case had Rh or Ir.", "enthalpy_at_25_°C_eV": {"CCSD(T)": -0.16, "ωB97M-V": -0.31, "ωB97M(2)": -0.09}}}, "doses": [{"dose": "[CuI]3", "sum": "1/3 [CuI]3(g) → Cu(s) + I*", "steps": [{"step": "[CuI]3(g) → 3 CuI*", "times": "1/3", "rev-vdW-DF2": [-2.55, 0.0, 3.5, 3.5, 3.5], "r²SCAN+rVV10": [-3.31, 0.0, 3.5, 3.5, 3.4], "optB88-vdW": [-2.56, 0.0, 3.5, 3.5, 3.4], "RPBE": [-0.54, 0.0, 3.5, 3.5, 3.0]}, {"step": "CuI* → Cu* + I*", "rev-vdW-DF2": [0.04, 0.12, 11.0, 11.2, 11.4], "r²SCAN+rVV10": [0.05, 0.14, 10.8, 11.1, 11.2], "optB88-vdW": [0.04, 0.12, 11.0, 11.2, 11.4], "RPBE": [0.04, 0.15, 10.7, 11.0, 11.2], "bonds_at_the_saddle": "Cu–I 3.35 Å", "log10_prefactor": 12.3}, {"step": "Cu* → Cu(s)", "reaction_energy_eV": {"rev-vdW-DF2": -0.81, "r²SCAN+rVV10": -0.97, "optB88-vdW": -0.76, "RPBE": -0.7}}]}, {"dose": "B2H6", "sum": "BH3(g) + I* → BH2I(g) + 1/2 H2(g)", "steps": [{"step": "BH3(g) → BH3*", "rev-vdW-DF2": [-1.43, 0.0, 0.8, 2.4, 3.6], "r²SCAN+rVV10": [-1.79, 0.0, 0.1, 1.9, 3.2], "optB88-vdW": [-1.28, 0.0, 1.4, 2.9, 4.0], "RPBE": [-0.85, 0.0, 1.3, 2.9, 4.0]}, {"step": "BH3* → BH2* + H*", "rev-vdW-DF2": [0.46, 0.64, 7.1, 8.2, 9.0], "r²SCAN+rVV10": [0.44, 0.66, 6.9, 8.0, 8.8], "optB88-vdW": [0.48, 0.67, 6.9, 8.0, 8.8], "RPBE": [0.41, 0.6, 7.6, 8.6, 9.3], "bonds_at_the_saddle": "B–H 2.00 Å", "log10_prefactor": 13.9}, {"step": "BH2* + I* → BH2I(g)", "note": "No minimum was found for BH2I*, whose pieces stand for it.", "rev-vdW-DF2": [1.78, 1.78, -2.4, 0.8, 3.0], "r²SCAN+rVV10": [2.31, 2.31, -8.1, -3.9, -1.0], "optB88-vdW": [1.69, 1.69, -1.4, 1.6, 3.7], "RPBE": [0.89, 0.89, 7.1, 8.6, 9.7], "log10_prefactor": 16.5}, {"step": "2 H* → H2*", "times": "1/2", "rev-vdW-DF2": [0.37, 0.91, 4.5, 6.2, 7.4], "r²SCAN+rVV10": [0.67, 1.01, 3.6, 5.4, 6.7], "optB88-vdW": [0.27, 0.94, 4.3, 6.0, 7.2], "RPBE": [0.19, 0.94, 4.3, 6.0, 7.2], "bonds_at_the_saddle": "H–H 1.00 Å", "log10_prefactor": 14.2}, {"step": "H2* → H2(g)", "times": "1/2", "rev-vdW-DF2": [0.04, 0.04, 11.2, 11.1, 11.0], "r²SCAN+rVV10": [0.05, 0.05, 11.1, 11.1, 11.0], "optB88-vdW": [0.05, 0.05, 11.1, 11.0, 11.0], "RPBE": [-0.02, 0.0, 11.9, 11.6, 11.5], "log10_prefactor": 11.4}]}]}, "competing_reactions": {"fastest_steps_of_each_reactant_and_ligand": {"CuI*": [{"step": "CuI* + B* → Cu* + BI*", "note": "Its top is the highest of several saddles.", "rev-vdW-DF2": [-0.27, 0.0, 13.0, 13.1, 13.1], "r²SCAN+rVV10": [0.02, 0.02, 12.3, 12.3, 12.3], "optB88-vdW": [-0.32, 0.0, 13.0, 13.1, 13.1], "RPBE": [-0.59, 0.0, 13.0, 13.1, 13.1], "bonds_at_the_saddle": "Cu–I 2.41 Å, I–B 3.25 Å", "log10_prefactor": 13.1}, {"step": "CuI* → Cu* + I*", "values": "as above"}, {"step": "CuI* + BH2* → Cu* + BH2* + I*", "note": "Its lowest proposed path had no saddle. Any further barrier is the height of a pose on that path over the lowest one. No minimum was found for BH2I*, whose pieces stand for it.", "rev-vdW-DF2": [0.04, 0.23, 10.2, 10.7, 11.1], "r²SCAN+rVV10": [0.05, 0.32, 9.3, 10.0, 10.5], "optB88-vdW": [0.04, 0.24, 10.1, 10.7, 11.1], "RPBE": [0.04, 0.3, 9.5, 10.2, 10.7], "log10_prefactor": 12.8}, {"step": "CuI* → CuI(g)", "rev-vdW-DF2": [2.61, 2.61, -11.3, -6.6, -3.3], "r²SCAN+rVV10": [3.13, 3.13, -16.8, -11.2, -7.2], "optB88-vdW": [2.61, 2.61, -11.3, -6.6, -3.3], "RPBE": [1.72, 1.72, -1.8, 1.2, 3.3], "log10_prefactor": 16.3}], "BH3*": [{"step": "BH3* → BH2* + H*", "values": "as above"}, {"step": "BH3* → BH3(g)", "rev-vdW-DF2": [1.43, 1.43, 1.4, 4.0, 5.8], "r²SCAN+rVV10": [1.79, 1.79, -2.4, 0.8, 3.1], "optB88-vdW": [1.28, 1.28, 3.0, 5.2, 6.8], "RPBE": [0.85, 0.85, 7.5, 9.0, 10.1], "log10_prefactor": 16.5}]}, "the_precursor_alone": {"about": "One dose and purge of the precursor on the clean face at 400 °C, in rev-vdW-DF2's simulation.", "gases_given_off_less_taken_up_per_nm2": {"[CuI]3(g)": -2.1, "I2(g)": 1.7, "[CuI]2(g)": -0.64, "CuI(g)": -0.59, "I(g)": 0.079, "[CuI]4(g)": -0.0055}, "left_on_each_nm2": {"I*": 4.8}, "doubt": "For its gases to leave at 400 °C, the model's crowding has to weaken their binding: I2's by at least 1.2 eV. On a real face they may stay, or react in another way.", "one_of_its_routes": "[CuI]3(g) → 3 Cu(s) + 3/2 I2(g)", "steps": [{"step": "[CuI]3(g) → 3 CuI*", "values": "as above"}, {"step": "CuI* → Cu* + I*", "times": "3", "values": "as above"}, {"step": "2 I* → I2(g)", "times": "3/2", "note": "No minimum was found for I2*, whose pieces stand for it.", "rev-vdW-DF2": [3.47, 3.47, -20.9, -14.6, -10.2], "r²SCAN+rVV10": [4.16, 4.16, -28.3, -20.7, -15.4], "optB88-vdW": [3.44, 3.44, -20.6, -14.4, -10.0], "RPBE": [2.46, 2.46, -10.2, -5.8, -2.7], "log10_prefactor": 15.9}, {"step": "Cu* → Cu(s)", "times": "3", "values": "as above"}]}, "by_thermodynamics": {"about": "Each reactant's most favourable overall reaction by itself or with the film, whatever its rate, among the calculated solids and this network's gases, by rev-vdW-DF2's free energy at 300 °C.", "[CuI]3": {"reaction": "[CuI]3(g) → 3 CuI(s)", "electronic energy, and free energy at 200, 300 and 400 °C with each gas at 1 bar, in eV": {"rev-vdW-DF2": [-1.63, -0.72, -0.54, -0.37], "r²SCAN+rVV10": [-2.12, -1.21, -1.03, -0.86], "optB88-vdW": [-1.81, -0.91, -0.73, -0.56], "RPBE": [0.29, 1.19, 1.37, 1.54]}, "agreement": "The functionals disagree on the sign at 300 °C, where they differ by up to 2.40 eV, or 262% of its mean size."}, "B2H6": {"reaction": "B2H6(g) → 2 B(s) + 3 H2(g)", "electronic energy, and free energy at 200, 300 and 400 °C with each gas at 1 bar, in eV": {"rev-vdW-DF2": [-0.13, -1.41, -1.61, -1.82], "r²SCAN+rVV10": [0.07, -1.22, -1.42, -1.63], "optB88-vdW": [0.03, -1.26, -1.46, -1.67], "RPBE": [0.27, -1.01, -1.21, -1.42]}, "agreement": "The functionals agree on the sign at 300 °C, where they differ by up to 0.40 eV, or 28% of its mean size."}}, "decomposition_in_the_gas": {"method": "Single points in Gaussian bases in our DFT code, on PBE0-D3(BJ) structures, for the single steps that a search with the learned potential OrbMol-v2 found likeliest. Saddles have transition-state theory's rates, and bonds that break without one a ceiling, from rejoining at every collision. The rates are for 10 Pa of the vapour in 100 Pa of N2, and are forward ones alone, so less is lost where the products rejoin. Surfaces, chains and routes of several steps aren't counted, and can be far faster. Against 5 measured rates of silanes' and aluminium alkyls' eliminations at high pressure, the rates were off by a mean factor of 18.1 in ωB97M-V, 19.8 in PBE0-D3(BJ) and 86.0 in r²SCAN-D4. As free-energy barriers, in ωB97M-V, 8 differences between them of over 0.2 eV (0.68 on average) were 29% off, and 100% had the right sign. So ωB97M-V missed our pass mark (tenfold, with differences under 50% off and 85% right in sign). No transition metal's rate was checked, nor the slowing at low pressure. These rates aren't in the simulation.", "[CuI]3": {"fastest_at_400_°C": "CuI → Cu + I", "doubts": ["These are the rates of the route through single CuI alone, and neither the vapour's rate nor a ceiling on it: at 300 °C it's mostly oligomers, which may decompose far faster by themselves."], "log10 of the calculated channels' forward rate per second at 200, 300 and 400 °C": {"ωB97M-V": [-33.1, -24.8, -18.9], "PBE0-D3(BJ)": [-33.4, -25.0, -19.1], "r²SCAN-D4": [-36.4, -27.5, -21.3], "ωB97M(2)": [-36.5, -27.6, -21.3]}, "notes_on_the_results": {"doubts": ["The splitting of Cu2I2 or Cu3I3 or Cu4I4 isn't counted as decomposition. In ωB97M-V, under 0.1% of the formula units in 10 Pa are single CuI at 100 °C, and under 0.1% at 400 °C. The total lacks their reactions with each other, and the oligomers' own channels."]}}, "B2H6": {"fastest_at_400_°C": "BH3 → BH + H2", "doubts": ["These are the rates of the route through single BH3 alone, and neither the vapour's rate nor a ceiling on it: at 300 °C it's mostly oligomers, which may decompose far faster by themselves.", "The splitting of B2H6 isn't counted as decomposition. In ωB97M-V, under 0.1% of the formula units in 10 Pa are single BH3 at 100 °C, and 12.3% at 400 °C. The total lacks their reactions with each other, and the oligomers' own channels."], "log10 of the calculated channels' forward rate per second at 200, 300 and 400 °C": {"ωB97M-V": [-31.9, -23.5, -17.6], "PBE0-D3(BJ)": [-34.6, -25.7, -19.4], "r²SCAN-D4": [-33.9, -19.0], "ωB97M(2)": [-32.9, -24.3, -18.2], "CCSD(T)": [-30.6, -22.4, -16.6]}}}}, "simulated_growth": {"about": "Simulated every 25 °C. Growth is the metal's atoms a nm² in the last cycle, and counts from 0.15. It's unlimited, as in chemical vapour deposition, if it's over 30 or if a dose of the precursor by itself still deposits over a quarter as much after 200 to 1,900 s of it, on the shared steps, which lack any traps or routes that this cycle's add. That deposit may then still be changing, by tenfold or more. What one reactant deposits otherwise is named at about that share, and etching is a net loss of the metal. Such rates assume an endless supply of gas. Self-limited growth needn't be saturated, since the cycle may clear the residues that stop a reactant by itself. A window is where growth is self-limited, the metal's share of the deposit is within 9 at.% of the film's, the precursor doesn't go on depositing with its residues, and no foreign solid is named. One is named only if it's favoured at the end of every dose (in unlimited growth, of the precursor's), among the elements and the incomplete set of compounds, nearly all binary, that were calculated. The face also has to hold over one atom a nm² of each of its foreign elements, even if only in whole ligands, so a solid may be favoured within a window too. Of several, the one that gains most for each of its atoms is named, though another may be more stable. Where the cycles swing, and no solid passes that test in all of them, one that passes it in over half of them is named. Wherever growth passed those tests as self-limited, up to five cycles were also run with the precursor's dose 100 times as long, and likewise with that of any co-reactant with Al or Zn. The precursor's part of a deposit is its metal, and that co-reactant's is all the rest. Unless that part was then under 4.5 atoms a nm², or under 7.5 times the usual growth, whole runs followed with the dose 10 and 100 times as long, and one that swings gives its mean. A rise from one length to the next is steep if each usual dose's length adds over 0.15 atoms a nm², and over a quarter of the usual growth. Growth doesn't count as self-limited where that part passes 45 atoms a nm² (80 for the precursor on a metal, with a co-reactant of Si or B, or with one of Al or Zn where the precursor alone deposits under 0.15) with or after a steep rise, even if it then levels off. Where the hundredfold dose gave under 45, but over 13.5 and over 22.5 times the usual growth, a dose 1,000 times as long was run too, which counts only if its own rise is steep. All those runs start from the clean face, which a longer dose can poison sooner, so a rise can be missed. The amounts are given up to 400 °C, and not for the further runs. All four functionals put every checked deposition from a halide, a carbonyl or RuO4 too far uphill, by about half of its enthalpy's mean size, so a lack of growth, or etching, may be false even where they agree.", "doubt": "For this halide the functionals may err downhill. rev-vdW-DF2's enthalpy of 1/4 [CuI]4(g) → Cu(s) + 1/2 I2(g) at 25 °C is 0.16 eV, 62% under ωB97M-V's 0.42 (which uses the metal's measured sublimation), and optB88-vdW's is near it. So their growth, above all by the precursor alone, may be false or begin too cold. In rev-vdW-DF2 CuI's dose is over 10,000 times its vapour pressure at 50 to 175 °C, so it would probably just condense there. The model doesn't let it, so any growth there may be false. At 275 °C in r²SCAN+rVV10; 350 °C in RPBE the cycles don't settle, but swing, and their mean is given. Such swings need the model's uniform layer, and may not be real. Whether rev-vdW-DF2 has a window rests on which adsorbates are assumed to crowd each other.", "rev-vdW-DF2": {"outcomes": {"50 to 350 °C": "self-limited growth, with solid B favoured", "375 °C": "growth, with solid B favoured; the deposit rises steeply with a longer dose of [CuI]3, to several layers", "400 to 575 °C": "unlimited growth, with solid B favoured", "600 to 650 °C": "unlimited growth"}, "°C": [100, 150, 200, 250, 300, 350, 400], "Cu in a cycle": [0.64, 0.85, 0.84, 1.2, 3.8, 6.2, 10], "Cu from the precursor alone": [0, 0, 0, 0.0058, 0.1, 0.65, 3.5], "atoms a nm² in a cycle with longer doses of [CuI]3": {"350 °C": {"times as long": [1, 10, 100], "Cu": [6.2, 14, 77]}, "375 °C": {"times as long": [1, 10, 100], "Cu": [7.3, 26, 170]}}, "still_changing_in_the_last_cycle": "75 to 100 and 150 °C"}, "r²SCAN+rVV10": {"outcomes": {"50 to 75 °C": "no growth of Cu, with solid B favoured", "100 to 200 °C": "self-limited growth, with solid B favoured", "225 °C": "no growth of Cu, with solid B favoured", "250 to 425 °C": "self-limited growth, with solid B favoured", "450 to 650 °C": "unlimited growth, with solid B favoured"}, "°C": [100, 150, 200, 250, 300, 350, 400], "Cu in a cycle": [0.24, 0.56, 0.23, 0.77, 1.2, 1.8, 2.6], "Cu from the precursor alone": [0, 0, 0, 0, 0, 0.034, 0.26], "atoms a nm² in a cycle with longer doses of [CuI]3": {"400 °C": {"times as long": [1, 10, 100], "Cu": [2.6, 4.7, 24]}}, "still_changing_in_the_last_cycle": "50 and 150 to 200 °C", "earlier_cycles_that_did_grow_where_the_last_doesn't,_if_ten_or_more": {"50 °C": 64, "75 °C": 19}, "where_the_layer_swings_from_cycle_to_cycle_so_that_the_last_ones'_mean_is_given": "275 °C", "at_75_°C_where_the_cycles_give_no_growth": {"left_on_each_nm2": {"BHI*": 23, "I*": 5.5, "B*": 0.32, "H*": 0.13}, "most_limiting_step": "BH2* + I* → BH2I(g), in the dose and purge of B2H6. Its barrier on the bare face is 2.31 eV. Made ten times faster both ways, it raises the growth a few cycles later from 0.042 to 0.16, the most of 7 tried that pile up no residue. Over the last 20 of 200 more cycles the mean growth is 0.16 with that haste, and 0.042 without."}}, "optB88-vdW": {"outcomes": {"50 °C": "no growth of Cu", "75 to 100 °C": "self-limited growth", "125 to 350 °C": "self-limited growth, with solid B favoured", "375 °C": "growth, with solid B favoured; the deposit rises steeply with a longer dose of [CuI]3, to several layers", "400 to 525 °C": "unlimited growth, with solid B favoured", "550 to 650 °C": "unlimited growth"}, "°C": [100, 150, 200, 250, 300, 350, 400], "Cu in a cycle": [0.44, 0.94, 1.1, 1.9, 5.4, 6.5, 14], "Cu from the precursor alone": [0, 0, 0, 0.01, 0.14, 0.85, 4.5], "atoms a nm² in a cycle with longer doses of [CuI]3": {"325 °C": {"times as long": [1, 10, 100], "Cu": [5.7, 11, 52]}, "350 °C": {"times as long": [1, 10, 100], "Cu": [6.5, 20, 110]}, "375 °C": {"times as long": [1, 10, 100], "Cu": [8.8, 40, 220]}}, "still_changing_in_the_last_cycle": "200 °C", "at_50_°C_where_the_cycles_give_no_growth": {"left_on_each_nm2": {"I*": 5.2, "H*": 0.059}, "most_limiting_step": "BH2* + I* → BH2I(g), in the dose and purge of B2H6. Its barrier on the bare face is 1.69 eV. Made ten times faster both ways, it raises the growth a few cycles later from 0.031 to 0.14, the most of 4 tried that pile up no residue. Over the last 20 of 200 more cycles the mean growth is 0.14 with that haste, and 0.031 without."}}, "RPBE": {"outcomes": {"50 to 75 °C": "no growth of Cu", "100 to 225 °C": "self-limited growth", "250 to 325 °C": "self-limited growth, with solid B favoured", "350 to 650 °C": "unlimited growth, with solid B favoured"}, "°C": [100, 150, 200, 250, 300, 350, 400], "Cu in a cycle": [0.19, 2.2, 4.5, 4.5, 4.4, 5.6, 12], "Cu from the precursor alone": [0, 0, 0.0052, 0.064, 0.5, 2.6, 11], "atoms a nm² in a cycle with longer doses of [CuI]3": {"300 °C": {"times as long": [1, 10, 100], "Cu": [4.4, 9.3, 55]}, "325 °C": {"times as long": [1, 10, 100], "Cu": [5.2, 16, 130]}}, "still_changing_in_the_last_cycle": "300 °C", "where_the_layer_swings_from_cycle_to_cycle_so_that_the_last_ones'_mean_is_given": "325 to 375 °C", "at_75_°C_where_the_cycles_give_no_growth": {"left_on_each_nm2": {"I*": 4.4}, "most_limiting_step": "BH2* + I* → BH2I(g), in the dose and purge of B2H6. Its barrier on the bare face is 0.89 eV. Made ten times faster both ways, it raises the growth a few cycles later from 0.027 to 0.097, the most of 4 tried that pile up no residue. Over the last 20 of 200 more cycles the mean growth is 0.097 with that haste, and 0.027 without."}}, "rev-vdW-DF2, if every adsorbate crowds every other": {"50 to 75 °C": "no growth of Cu", "100 to 150 °C": "self-limited growth", "175 °C": "self-limited growth, with solid B favoured", "200 to 650 °C": "no growth of Cu, with solid B favoured"}, "rev-vdW-DF2, if a metal atom can join or leave the film with one halogen, as at a kink": {"50 to 350 °C": "self-limited growth, with solid B favoured", "375 °C": "growth, with solid B favoured; the deposit rises steeply with a longer dose of [CuI]3, to several layers", "400 to 575 °C": "unlimited growth, with solid B favoured", "600 to 650 °C": "unlimited growth"}}, "one_simulated_cycle": {"about": "Cycle 21 of rev-vdW-DF2's simulation at 225 °C, on each nm². Only the largest amounts are given.", "doses": [{"dose": "[CuI]3", "gases_given_off_less_taken_up": {"[CuI]3(g)": -0.29}, "left_after_its_purge": {"B*": 24, "I*": 5.3}}, {"dose": "B2H6", "gases_given_off_less_taken_up": {"BH3(g)": -0.87, "BH2I(g)": 0.87, "H2(g)": 0.43}, "left_after_its_purge": {"B*": 24, "I*": 4.4}}]}, "simulated_window_up_to_400_°C": {"rev-vdW-DF2": "none", "r²SCAN+rVV10": "none", "optB88-vdW": "75 to 100 °C", "RPBE": "100 to 225 °C", "agreement": "The functionals disagree on whether there is one.", "rev-vdW-DF2, if every adsorbate crowds every other": "100 to 150 °C", "rev-vdW-DF2, if the steps whose tops weren't found have no barrier": "none", "rev-vdW-DF2, if a metal atom can join or leave the film with one halogen, as at a kink": "none", "self-limited growth, without the window's other conditions": {"rev-vdW-DF2": "50 to 350 °C", "r²SCAN+rVV10": "100 to 200 and 250 to 400 °C", "optB88-vdW": "75 to 350 °C", "RPBE": "100 to 325 °C"}}}